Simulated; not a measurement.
{"formula": "La7As5Te", "space_group": "Cmcm", "property": "magnetic ground state among collinear orders", "method": {"name": "r²SCAN+rVV10", "program": "dft", "known_error": "On metals with no moment on V to Ni or in an f shell in our tests, it told rightly whether a magnet has a net moment or is an antiferromagnet in 4 of 7, gave moments to 7 of 18 that have no magnetic order, and made weak magnets' moments several times too large. Its competing phases and elements may have used any of our builds. Put on one zero, their energies agreed within 0.13 meV per atom in nine of ten, but about one magnetic run in fifty ended in another state."}, "notes": ["The moments are spins alone, and a site's is that within a sphere whose radius is about 0.4 of its atom's shortest bond.", "A label such as La1 counts that element's sites, in the structure's order.", "The values with spin–orbit coupling rest on a further run, with no atom moved and the spins started along c. All the others leave it out.", "The polarisation is averaged over about 0.1 eV.", "r²SCAN+rVV10 can give a metal moments that are too large, or that the real one lacks, and can choose the wrong order."], "caution": "Some of these results are doubtful; see the notes after them.", "values": {"magnetic_order": "ferromagnetic", "kind_of_order_is_decided_in_this_method": false, "net_moment_μB_per_formula_unit": 0.86, "magnetisation_T": 0.025, "site_moments_μB": {"La1": 0.09, "La3": 0.06}, "spin_polarisation_at_fermi_level_percent": 2, "with_spin_orbit": {"net_spin_moment_μB_per_formula_unit": 0.89}, "without_it_on_the_same_k_points": {"net_spin_moment_μB_per_formula_unit": 0.89}, "list_of_orders": [{"order": "parallel spins", "energy_meV_per_magnetic_atom": 0}, {"order": "no moments", "energy_meV_per_magnetic_atom": 30}]}, "structure": {"cell": {"a": 4.36, "b": 14.439, "c": 25.665}, "sites": [["La", "4c", 0, 0.4675, 0.25], ["La", "8f", 0, 0.0892, 0.6047], ["La", "8f", 0, 0.1763, 0.1737], ["La", "8f", 0, 0.363, 0.5348], ["As", "4a", 0, 0, 0], ["As", "8f", 0, 0.273, 0.0736], ["As", "8f", 0, 0.455, 0.6436], ["Te", "4c", 0, 0.7996, 0.25]], "relaxed_in": "r²SCAN+rVV10", "starting_structure": "a calculated one from the Alexandria database"}, "ground_state": {"method": "r²SCAN+rVV10", "program": "dft", "energy_above_hull_meV_per_atom": 39}, "notes_on_the_results": {"notes": ["By their coarse meshes of k-points, the list's energies can be several meV off.", "The magnetic order is undecided, since a rougher run with opposed spins, which are slight within the atomic spheres, ended near or below parallel spins and wasn't followed up. The values are for the lowest of the other states. The pairs that Te bridges at over 140° are La–Te–La at 6.37 Å (144°).", "No state is clearly lower than this one, of those found from seven collinear starts. The list's distances and energies, per magnetic atom, are from rougher runs with fewer k-points, on the structure relaxed from parallel spins. With the two compared states relaxed and with the full k-points, the best other state lies 32 meV per magnetic atom higher. Most of the moment lies outside the spheres of the atoms that count as magnetic, so these energies aren't couplings between those atoms' spins. One rougher run, whose opposed spins are slight within the atomic spheres, ended 0.6 meV per magnetic atom below parallel spins, and isn't counted among the other states. So parallel spins may lead by less or not at all. The atoms that count as magnetic here are 3/7 of the La."]}}